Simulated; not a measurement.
{"formula": "Tl2MgSnS4", "space_group": "I-42m", "property": "band gap", "method": {"name": "HSE06, without phonons or spin–orbit coupling, but for the values that name the coupling", "program": "dft", "known_error": "In our tests on 56 compounds of Tl, Pb or Bi, HSE06 without spin–orbit coupling missed the measured gap by 0.5 eV on average, and was usually too wide."}, "notes": ["The change that spin–orbit coupling makes to the gap is from HSE06 made self-consistent with it.", "In our tests on 16 gaps under 4 eV, HSE06 with the coupling was 0.2 eV narrower than measured on average, and it can be 1 eV narrower in an ionic crystal.", "Coordinates of k are in the reciprocal axes of the conventional cell."], "structure": {"cell": {"a": 7.811, "c": 6.534}, "sites": [["Tl", "4c", 0, 0.5, 0], ["Mg", "2a", 0, 0, 0], ["Sn", "2b", 0, 0, 0.5], ["S", "8i", 0.1655, 0.1655, 0.2586]], "relaxed_in": "r²SCAN+rVV10", "starting_structure": "a calculated one, made by putting other elements into a structure from the Materials Project or the Crystallography Open Database and relaxing it with the learned potential PET-OMat"}, "values": {"band_gap_eV": 1.36, "gap_type": "direct", "valence_top_at": "zone-boundary point k = (1, 0, 0)", "conduction_bottom_at": "zone-boundary point k = (1, 0, 0)", "least_direct_gap_eV": 1.36, "band_gap_with_spin_orbit_eV": 1.15, "least_direct_gap_with_spin_orbit_eV": 1.15}, "ground_state": {"method": "r²SCAN+rVV10", "program": "dft", "energy_above_hull_meV_per_atom": 30, "band_gap_eV": 1.11, "band_gap_with_spin_orbit_eV": 0.89, "magnetic_order": "none"}, "run_times": {"this_property": ["HSE06 single point with band energies, 2 runs (8 atoms, bands at 1 k-point): 8 s (3×3×3 k-mesh) and 22 s (5×5×5 k-mesh) on 16 vCPUs (Intel Xeon).", "HSE06+SOC single point with band energies (8 atoms, 3×3×3 k-mesh, bands at 1 k-point): 40 s on 16 vCPUs (Intel Xeon).", "Together these used 19 vCPU-minutes."]}}